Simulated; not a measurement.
{"formula": "Rb3K3PuBr8", "space_group": "R-3m", "property": "refractive index and optical absorption", "method": {"name": "r²SCAN+rVV10 by independent particles, moved to HSE06's gap, without excitons, local fields, phonons or spin–orbit coupling", "program": "dft", "known_error": "We have no test on magnets, and in our tests on 54 other crystals with direct gaps over 1.2 eV, it missed the refractive index measured below the gap by 3% on average."}, "notes": ["Spin–orbit coupling, which is left out, splits a partly filled f shell, and may change the gap and this spectrum markedly.", "The onsets share the error of HSE06's gap. We have no test on such magnets, and in our tests on four magnetic dioxides of actinides HSE06 missed the measured gap by 0.3 eV on average.", "The remaining notes are on the crystal's structure and ground state.", "A partly filled 5f shell has several states in r²SCAN, and a calculation can end in one that is up to 0.1 eV per atom above the lowest, with another gap and another ranking of the magnetic orders. In our tests, r²SCAN put plutonium's dihalides, Pu₂Cl₅ and Pu₂Br₅ 50 to 150 meV per atom below mixtures of the metal and the trihalide. That is doubtful, since a study of the phase diagram of Pu and PuCl₃ found no lower chloride (Los Alamos report LADC-5728).", "r²SCAN puts the filled 5f levels of plutonium too high and the empty ones too low, so the real gap may be much wider than r²SCAN's, as it was by 1.5 to 2 eV in our tests of three dioxides. Spin–orbit coupling, which is left out, splits the 5f bands of plutonium, and may change the band gap markedly.", "r²SCAN+rVV10 can choose the wrong magnetic order, or give one to a crystal that really has none."], "caution": "Some of these results are doubtful; see the notes after them.", "structure": {"cell": {"a": 9.333, "c": 23.553}, "sites": [["Rb", "9d", 0.5, 0, 0.5], ["K", "9e", 0.5, 0, 0], ["Pu", "3a", 0, 0, 0], ["Br", "6c", 0, 0, 0.2545], ["Br", "18h", 0.1542, 0.8458, 0.0731]], "relaxed_in": "r²SCAN+rVV10", "starting_structure": "a calculated one from the Alexandria database"}, "values": {"refractive_index_at_long_wavelengths": 1.67, "electronic_permittivity": 2.78, "refractive_index_at_589_nm": 1.84, "refractive_index_at_589_nm_by_polarisation": {"across c": 1.84, "along c": 1.85}, "birefringence_at_long_wavelengths": 0.001, "birefringence_at_589_nm": 0.013, "abbe_number": null, "onset_of_direct_absorption_at_1_per_μm_eV": 2.05, "onset_above_band_gap_eV": 0.74, "onset_of_direct_absorption_at_10_per_μm_eV": 6.72, "direct_absorption_at_589_nm_per_μm": 1.7, "efficiency_of_an_ideal_solar_cell_0.5_μm_thick_by_direct_absorption_percent": 21.2}, "ground_state": {"method": "r²SCAN+rVV10", "program": "dft", "energy_above_hull_meV_per_atom": 29, "magnetic_order": "antiferromagnetic", "kind_of_order_is_decided_in_this_method": false}, "notes_on_the_results": {"notes": ["Every transition is moved up by 1.13 eV, which makes the least direct gap 1.31 eV, as in HSE06. That is also its band gap.", "The transition across r²SCAN+rVV10's least direct gap is weak: its Kane energy 2|p|²/m is 0.02 eV, as a mean over polarisations (0.03 across c and 0.02 along c). That is summed over the 3 transitions within about 0.03 eV of the lowest. No transition at that point up to 3.0 eV higher has a mean Kane energy of 1 eV.", "Direct absorption that is under 1 per μm, but can still matter in a thick piece, begins at the least direct gap of 1.31 eV.", "Some polarisation reaches 1 per μm at 1.33 eV, but from 1.45 to 2.04 eV none does, and only at 2.06 eV do they all. By axis, it is first reached at 1.33 eV across c and 2.06 eV along c. In between, the strongest absorption falls back to 0.58 per μm, at 1.80 eV.", "Up to 8 eV, the mean ε₂, smoothed by 0.1 eV, has peaks of 0.91 at 2.3 eV, 0.59 at 3.0 eV and 0.30 at 5.1 eV.", "Light of 589 nm lies above the direct gap, so the index there is the real part of a complex one, which we haven't tested and which can change fast with the wavelength. The mean index doesn't rise from 656 nm to 486, where it is 1.74 and 1.53, so it has no Abbe number.", "Sunlight (AM1.5G) offers 35.7 mA/cm² above the band gap of 1.31 eV, of which a film 500 nm thick on a mirror, with no reflection at its front, absorbs 23.1. With only the radiative loss of a perfect absorber with that gap, a film's efficiency would be 21.2%. That is as uncertain as the absorption near the edge.", "The shift exceeds the gap that it corrects, so the strength of the absorption near the edge is uncertain. Where that absorption is strong, the index is uncertain too, even at long wavelengths. In a magnet one shift for all transitions is crude, and those within an ion's own shell, which colour many such crystals, are missing. With Pu, spin–orbit coupling could lower the edge by anything from almost nothing to about 1.2 eV, and no value from this spectrum is corrected for that. If p, d or f levels of Pu form a band edge, spin–orbit coupling mixes them, which can brighten a weak or forbidden transition, though not one that parity forbids, and can shrink the spread between polarisations. r²SCAN+rVV10 misplaces the f levels of Pu, so the transitions from or to them are unreliable.", "A weaker band lies below the main absorption, and the onset at 1 per μm may be either's.", "The remaining notes are on the crystal's structure and ground state.", "The ground state's moments on plutonium are the spins alone, without the orbital moments that spin–orbit coupling brings. The real moments on plutonium, and their order, may be quite different, or they may vanish.", "The magnetic order is undecided, since the states that were compared may fill their orbitals differently."]}, "run_times": {"this_property": ["HSE06 single point with band energies, 2 runs (30 atoms, 4 k-points, bands at 2 k-points, spin-polarised): 8.0 to 8.3 min each on 32 vCPUs (Intel Xeon).", "PBEsol+U single point, 6 runs (30 atoms, 4 k-points, spin-polarised): 42 s to 12 min each on 4 vCPUs (Intel Xeon), summing to 22 min.", "PBEsol+U search for the lowest filling of the orbitals (30 atoms, 4 k-points, spin-polarised, light settings): 25 s on 4 vCPUs (Intel Xeon).", "r²SCAN+rVV10 single point with independent-particle optics, 2 runs (30 atoms, 32 k-points, spin-polarised): 79 s (1 k-point for the optics, 65 empty bands) and 1.8 h (221 empty bands, k·p interpolation between the k-points) on 16 vCPUs (Intel Xeon).", "Together these used 39 vCPU-hours."]}}